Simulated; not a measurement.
{"formula": "Ba2Mg3H10", "space_group": "C2/m", "property": "Seebeck coefficient against doping and temperature", "of": {"carriers": "electrons"}, "method": {"name": "Boltzmann equation at a constant relaxation time, on r²SCAN's bands with spin–orbit coupling", "program": "The DFT code and BoltzTraP2 26.3.1", "known_error": "In our only tests with gaps over 1 eV in r²SCAN, on three oxides and TiCoSb, whose gaps reach 2.2 eV, it fell short of all 14 measured coefficients, typically by a third. Our checks add no k-points between the lines that a note describes, so a value can occasionally be off by several times what they show, above all where many bands cross near an edge, as in a supercell."}, "notes": ["Each mass is that of one parabolic band with as many electrons and the same conductivity or Seebeck coefficient.", "The values without an axis are for grains of all orientations side by side. In so low a symmetry the axes are the conductivity's principal ones, which are found anew at each doping and temperature.", "While one sign of carrier conducts, the coefficient depends on how the relaxation time changes with energy, and not on its length. The second set of values has scattering in proportion to the density of states, which in doped crystals missed measurements by more, nearly always falling short, and sometimes had the wrong sign.", "The highest power factor is sought among the dopings of 10¹⁷ to 10²¹ per cm³ that give the coefficient the carriers' own sign, and leave the Fermi level within 0.5 eV of the gap.", "Doping only moves the Fermi level in the static crystal's bands, which is crude at 10²¹ per cm³. Phonon drag and polarons are left out, and whether the crystal can be so doped or so heated isn't calculated.", "The remaining notes are on the crystal's structure and ground state.", "The gap in r²SCAN is typically 20 to 30% too narrow, by our tests."], "values": {"net_doping_per_cm3": [1e+18, 1e+19, 1e+20, 1e+21], "seebeck_coefficient_microvolt_per_K": {"300 K": [-496, -302, -130, -31], "600 K": [-589, -392, -202, -63], "900 K": [-644, -446, -252, -94]}, "seebeck_coefficient_with_scattering_by_density_of_states_microvolt_per_K": {"300 K": [-415, -226, -86, 15], "600 K": [-526, -329, -148, 1], "900 K": [-581, -383, -191, -24]}, "seebeck_coefficient_by_axis_microvolt_per_K": {"best conducting": {"300 K": [-503, -309, -135, -34], "600 K": [-588, -390, -197, -68], "900 K": [-633, -435, -239, -96]}, "second": {"300 K": [-494, -302, -134, -10], "600 K": [-592, -395, -206, -36], "900 K": [-648, -450, -256, -70]}, "third": {"300 K": [-482, -286, -106, -68], "600 K": [-583, -386, -204, -107], "900 K": [-664, -467, -279, -134]}}, "conductivity_over_relaxation_time_1e18_per_ohm_m_s": {"300 K": [0.04, 0.4, 3.5, 20], "600 K": [0.033, 0.32, 3.0, 19], "900 K": [0.026, 0.26, 2.5, 17]}, "conductivity_over_relaxation_time_by_axis_1e18_per_ohm_m_s": {"best conducting": {"300 K": [0.051, 0.51, 4.8, 26], "600 K": [0.043, 0.43, 4.0, 25], "900 K": [0.034, 0.34, 3.2, 22]}, "second": {"300 K": [0.048, 0.47, 4.2, 24], "600 K": [0.039, 0.39, 3.7, 22], "900 K": [0.033, 0.33, 3.1, 19]}, "third": {"300 K": [0.021, 0.21, 1.6, 11], "600 K": [0.015, 0.15, 1.3, 11], "900 K": [0.013, 0.13, 1.2, 11]}}, "fermi_level_above_the_conduction_band_bottom_eV": {"300 K": [-0.08, -0.02, 0.07, 0.28], "600 K": [-0.23, -0.1, 0.03, 0.26], "900 K": [-0.4, -0.22, -0.03, 0.23]}, "conductivity_mass_in_electron_masses": {"300 K": [0.7, 0.71, 0.79, 1.4], "600 K": [0.87, 0.87, 0.93, 1.5], "900 K": [1.1, 1.1, 1.1, 1.6]}, "seebeck_mass_in_electron_masses": {"300 K": [1.0, 1.0, 1.1, 1.0], "600 K": [1.0, 1.1, 1.1, 1.1], "900 K": [1.1, 1.1, 1.1, 1.1]}, "highest_power_factor_over_relaxation_time_1e10_W_per_m_K2_s": {"300 K": 6.1, "600 K": 13, "900 K": 19}, "doping_at_that_power_factor_per_cm3": {"300 K": 8e+19, "600 K": 2e+20, "900 K": 3e+20}, "seebeck_coefficient_at_that_power_factor_microvolt_per_K": {"300 K": -148, "600 K": -164, "900 K": -167}, "gap_of_these_bands_eV": 3.61}, "structure": {"cell": {"a": 17.936, "b": 5.835, "c": 7.836, "beta": 111.92}, "sites": [["Ba", "4i", 0.1149, 0, 0.7238], ["Ba", "4i", 0.215, 0, 0.3064], ["Mg", "4g", 0, 0.2457, 0], ["Mg", "4i", 0.3266, 0, 0.988], ["Mg", "4i", 0.4268, 0, 0.5547], ["H", "4e", 0.25, 0.25, 0], ["H", "4h", 0, 0.2811, 0.5], ["H", "4i", 0.0226, 0, 0.1804], ["H", "4i", 0.2671, 0, 0.7265], ["H", "4i", 0.3651, 0, 0.2552], ["H", "4i", 0.4771, 0, 0.8231], ["H", "8j", 0.1097, 0.2405, 0.0177], ["H", "8j", 0.1502, 0.2639, 0.4847]], "relaxed_in": "r²SCAN", "starting_structure": "a calculated one from the Materials Project"}, "ground_state": {"method": "r²SCAN", "program": "dft", "energy_above_hull_meV_per_atom": 0, "magnetic_order": "none"}, "notes_on_the_results": {"notes": ["The bands have a gap of 3.61 eV, against a gap of 3.61 eV without spin–orbit coupling.", "Within 0.3 eV of their bottom, the conduction bands have minima at the zone-boundary point k = (1, 0, −0.5) (one valley) and at the zone-boundary point k = (0, 0, 0.5) (one valley, 0.02 eV higher). Here k is in the reciprocal axes of the conventional cell. Valleys with a barrier of under 15 meV between them count as one. Where two bands cross, the interpolation can make the crossing look like a valley.", "The sums count the calculated bands' states within 1.2 eV of the band edges, with BoltzTraP2's limit on the Fermi function's argument (fd._FD_XMAX) set to 60. For the second set, our script finds the mean squared velocity at each energy in bins of 0.005 meV, on up to eight randomly shifted k-meshes.", "BoltzTraP2 interpolated the bands from 750 k-points that symmetry leaves distinct, and misses further points near the edges by about 1 meV. The crystal's lattice planes lie up to 8.3 Å apart, so each k-point near a band edge was put on a line of 16 across the zone, at right angles to those planes. As a check, the sums were repeated with lines of half as many, and with a Fourier series that is smoother from one line to the next, each time with other random shifts. That changes the given tables of Seebeck coefficients and conductivities by 2% or less, with a coefficient's size taken as at least 86 μV/K and at most 500."]}, "run_times": {"this_property": ["r²SCAN+SOC single point with band energies, 3 runs (30 atoms, 24 k-points): from 18 s (bands at 36 k-points) to 51 s (bands at 224 k-points) on 16 vCPUs (AMD EPYC), summing to 99 s.", "r²SCAN+SOC single point with band energies, 2 runs (30 atoms, 24 k-points, bands at 234 k-points): 2.2 to 3.5 min each on 16 vCPUs (Intel Xeon).", "BoltzTraP2, band interpolation and Boltzmann transport, 3 runs (30 atoms, 14 bands): from 17 s to 19 s (both of those: 750 irreducible k-points) on 4 vCPUs (AMD EPYC), summing to 54 s.", "BoltzTraP2, band interpolation and search for valleys (30 atoms, 14 bands, 288 irreducible k-points): 3 s on 4 vCPUs (AMD EPYC).", "Together these used 2.0 vCPU-hours."]}}